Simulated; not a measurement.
{"formula": "Na2CdCl4", "space_group": "Pbam", "property": "Seebeck coefficient against doping and temperature", "of": {"carriers": "electrons"}, "method": {"name": "Boltzmann equation at a constant relaxation time, on r²SCAN's bands with spin–orbit coupling", "program": "The DFT code and BoltzTraP2 26.3.1", "known_error": "In our only tests with gaps over 1 eV in r²SCAN, on three oxides and TiCoSb, whose gaps reach 2.2 eV, it fell short of all 14 measured coefficients, typically by a third. Our checks add no k-points between the lines that a note describes, so a value can occasionally be off by several times what they show, above all where many bands cross near an edge, as in a supercell."}, "notes": ["Each mass is that of one parabolic band with as many electrons and the same conductivity or Seebeck coefficient.", "The values without an axis are for grains of all orientations side by side.", "While one sign of carrier conducts, the coefficient depends on how the relaxation time changes with energy, and not on its length. The second set of values has scattering in proportion to the density of states, which in doped crystals missed measurements by more, nearly always falling short, and sometimes had the wrong sign.", "The highest power factor is sought among the dopings of 10¹⁷ to 10²¹ per cm³ that give the coefficient the carriers' own sign, and leave the Fermi level within 0.5 eV of the gap.", "Doping only moves the Fermi level in the static crystal's bands, which is crude at 10²¹ per cm³. Phonon drag and polarons are left out, and whether the crystal can be so doped or so heated isn't calculated.", "The remaining notes are on the crystal's structure and ground state.", "The gap of a halide in r²SCAN is typically 25 to 35% too narrow, by our tests."], "caution": "Some of these results are doubtful; see the notes after them.", "structure": {"cell": {"a": 7.002, "b": 11.986, "c": 3.928}, "sites": [["Na", "4g", 0.0877, 0.3178, 0], ["Cd", "2b", 0, 0, 0.5], ["Cl", "4g", 0.2478, 0.0434, 0], ["Cl", "4h", 0.1254, 0.7964, 0.5]], "relaxed_in": "r²SCAN", "starting_structure": "a calculated one from the Materials Project"}, "values": {"net_doping_per_cm3": [1e+18, 1e+19, 1e+20, 1e+21], "seebeck_coefficient_microvolt_per_K": {"300 K": [-387, -198, -61, null], "600 K": [-478, -283, -114, null], "900 K": [-532, -336, -155, null]}, "seebeck_coefficient_with_scattering_by_density_of_states_microvolt_per_K": {"300 K": [-341, -156, -36, null], "600 K": [-428, -235, -74, null], "900 K": [-479, -283, -107, null]}, "seebeck_coefficient_by_axis_microvolt_per_K": {"a": {"300 K": [-387, -198, -61, null], "600 K": [-477, -282, -112, null], "900 K": [-530, -334, -152, null]}, "b": {"300 K": [-387, -198, -61, null], "600 K": [-478, -283, -114, null], "900 K": [-532, -336, -155, null]}, "c": {"300 K": [-388, -199, -62, null], "600 K": [-479, -284, -115, null], "900 K": [-534, -338, -157, null]}}, "conductivity_over_relaxation_time_1e18_per_ohm_m_s": {"300 K": [0.063, 0.62, 5.8, null], "600 K": [0.06, 0.6, 5.7, null], "900 K": [0.058, 0.57, 5.4, null]}, "conductivity_over_relaxation_time_by_axis_1e18_per_ohm_m_s": {"a": {"300 K": [0.057, 0.56, 5.2, null], "600 K": [0.054, 0.54, 5.0, null], "900 K": [0.051, 0.51, 4.8, null]}, "b": {"300 K": [0.062, 0.61, 5.7, null], "600 K": [0.059, 0.59, 5.5, null], "900 K": [0.056, 0.56, 5.3, null]}, "c": {"300 K": [0.07, 0.7, 6.6, null], "600 K": [0.068, 0.67, 6.4, null], "900 K": [0.065, 0.65, 6.2, null]}}, "fermi_level_above_the_conduction_band_bottom_eV": {"300 K": [-0.05, 0.02, 0.17, null], "600 K": [-0.16, -0.03, 0.15, null], "900 K": [-0.29, -0.1, 0.13, null]}, "conductivity_mass_in_electron_masses": {"300 K": [0.45, 0.45, 0.49, null], "600 K": [0.47, 0.47, 0.5, null], "900 K": [0.49, 0.49, 0.52, null]}, "seebeck_mass_in_electron_masses": {"300 K": [0.44, 0.44, 0.45, null], "600 K": [0.44, 0.44, 0.45, null], "900 K": [0.45, 0.45, 0.46, null]}, "highest_power_factor_over_relaxation_time_1e10_W_per_m_K2_s": {"300 K": 2.7, "600 K": 7.4, "900 K": 13}, "doping_at_that_power_factor_per_cm3": {"300 K": 3e+19, "600 K": 7e+19, "900 K": 1e+20}, "seebeck_coefficient_at_that_power_factor_microvolt_per_K": {"300 K": -132, "600 K": -133, "900 K": -140}, "gap_of_these_bands_eV": 4.38}, "ground_state": {"method": "r²SCAN", "program": "dft", "energy_above_hull_meV_per_atom": 5, "magnetic_order": "none"}, "notes_on_the_results": {"notes": ["The bands have a gap of 4.38 eV, against a gap of 4.39 eV without spin–orbit coupling.", "Within 0.3 eV of their bottom, the conduction bands have minima at Γ (one valley).", "The sums count the calculated bands' states within 1.2 eV of the band edges, with BoltzTraP2's limit on the Fermi function's argument (fd._FD_XMAX) set to 60. For the second set, our script finds the mean squared velocity at each energy in bins of 0.005 meV, on up to eight randomly shifted k-meshes.", "BoltzTraP2 interpolated the bands from 756 k-points that symmetry leaves distinct, and misses further points near the edges by about 1 meV. The crystal's lattice planes lie up to 12.0 Å apart, so each k-point near a band edge was put on a line of 16 across the zone, at right angles to those planes. As a check, the sums were repeated with lines of half as many, and with a Fourier series that is smoother from one line to the next, each time with other random shifts. That changes the given tables of Seebeck coefficients and conductivities by 2% or less, with a coefficient's size taken as at least 86 μV/K and at most 500.", "A null Seebeck coefficient at one doping is where the Fermi level would lie over 0.5 eV beyond the gap, which wasn't calculated.", "The remaining notes are on the crystal's structure and ground state.", "Learned potentials relaxed some other structures of this formula and put them higher, and DFT didn't calculate them, so one may still be lower."]}, "run_times": {"this_property": ["r²SCAN+SOC single point with band energies, 3 runs (14 atoms, 30 k-points): from 18 s (bands at 32 k-points) to 44 s (bands at 126 k-points) on 16 vCPUs (AMD EPYC), summing to 80 s.", "r²SCAN+SOC single point with band energies, 3 runs (14 atoms, 30 k-points): from 69 s to 2.9 min (both of those: bands at 199 k-points) on 16 vCPUs (Intel Xeon), summing to 6.1 min.", "BoltzTraP2, band interpolation and Boltzmann transport, 3 runs (14 atoms, 17 bands): from 27 s (411 irreducible k-points) to 34 s (756 irreducible k-points) on 4 vCPUs (AMD EPYC), summing to 93 s.", "BoltzTraP2, band interpolation and search for valleys (14 atoms, 17 bands, 164 irreducible k-points): 4 s on 4 vCPUs (Intel Xeon).", "Together these used 2.1 vCPU-hours."]}}